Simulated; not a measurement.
{"formula": "MnPS", "space_group": "Pmn2_1", "property": "Bader charges", "method": {"name": "r²SCAN, with Bader's analysis of the density", "program": "our DFT code", "known_error": "In our tests on over 100 crystals, our DFT code's and VASP's mean charges of an element differed by 0.01 e in the median, and by about 0.3 e at most, in perchlorates, where our DFT code's match a calculation with all the electrons."}, "notes": ["A Bader charge is not an oxidation state: in a salt it's usually smaller, and in an alloy it also counts how the atoms share the space.", "Our own script averages the atoms' charges, and gives any maximum of the density on a bond between two like atoms of a non-metal or metalloid to those atoms.", "Electrons between the atoms, as in an electride, count as an atom's unless the density has a maximum there.", "The remaining notes are on the crystal's structure and ground state.", "r²SCAN can give a metal moments that are too large, or that the real one lacks, and can choose the wrong order.", "r²SCAN's large moments on Mn made several metals' volumes over 5% too large in our tests."], "caution": "The crystal's structure or ground state is in some doubt; see the notes after the results.", "values": {"mean_charges_e": {"Mn": 1.13, "P": -0.23, "S": -0.9}, "mean_basin_volumes_Å3": {"Mn": 10.9, "P": 19.8, "S": 21.5}}, "structure": {"cell": {"a": 3.598, "b": 4.841, "c": 5.994}, "sites": [["Mn", "2a", 0, 0.2552, 0], ["P", "2a", 0, 0.4274, 0.3893], ["S", "2a", 0, 0.0785, 0.6069]], "relaxed_in": "r²SCAN", "starting_structure": "a calculated one from the Alexandria database"}, "ground_state": {"method": "r²SCAN", "program": "our DFT code", "energy_above_hull_meV_per_atom": 210, "magnetic_order": "antiferromagnetic", "kind_of_order_is_decided_in_this_method": false}, "notes_on_the_results": {"notes": ["The remaining notes are on the crystal's structure and ground state.", "The crystal's relaxation moved far from the starting structure.", "The magnetic order is undecided, since the lowest states are too close to rank with confidence."]}, "run_times": {"this_property": ["Our DFT code, r²SCAN single point with Bader charges (12 atoms, 432 k-points, spin-polarised): 25 s on 16 vCPUs (AMD EPYC)."]}}